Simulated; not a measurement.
{"formula": "C12H6CdF2N2O4", "space_group": "C2/c", "property": "Bader charges", "method": {"name": "r²SCAN+rVV10, with Bader's analysis of the density", "program": "our DFT code", "known_error": "In our tests on over 100 crystals, our DFT code's and VASP's mean charges of an element differed by 0.01 e in the median, and by about 0.3 e at most, in perchlorates, where our DFT code's match a calculation with all the electrons."}, "notes": ["Sites are numbered by element in the order of the structure's list, and are given only where an element's atoms differ by 0.05 e or more.", "A Bader charge is not an oxidation state: in a salt it's usually smaller, and in an alloy it also counts how the atoms share the space.", "Our own script averages the atoms' charges, and gives any maximum of the density on a bond between two like atoms of a non-metal or metalloid to those atoms.", "The remaining notes are on the crystal's structure and ground state.", "The gap in r²SCAN+rVV10 is typically 20 to 30% too narrow, by our tests."], "caution": "The crystal's structure or ground state is in some doubt; see the notes after the results.", "values": {"mean_charges_e": {"Cd": 1.42, "C": 0.57, "O": -1.27, "N": -1.31, "H": 0.14, "F": -0.69}, "charges_of_unlike_sites_e": {"C1": 0.61, "C2": 0.51, "C3": 1.77, "C4": 0.54, "C5": 0.0, "C6": -0.01}, "mean_basin_volumes_Å3": {"Cd": 15.5, "C": 9.1, "O": 15.8, "N": 14.0, "H": 4.9, "F": 15.2}}, "structure": {"cell": {"a": 15.436, "b": 8.764, "c": 8.989, "beta": 114.13}, "sites": [["Cd", "4e", 0, 0.118, 0.25], ["C", "8f", 0.0718, 0.3129, 0.0118], ["C", "8f", 0.1343, 0.3864, 0.9611], ["C", "8f", 0.1412, 0.1213, 0.6558], ["C", "8f", 0.1915, 0.2829, 0.2677], ["C", "8f", 0.2278, 0.4103, 0.0649], ["C", "8f", 0.2428, 0.1427, 0.7759], ["O", "8f", 0.0831, 0.0817, 0.713], ["O", "8f", 0.1228, 0.1486, 0.508], ["N", "8f", 0.1009, 0.2614, 0.1644], ["H", "8f", -0.0008, 0.292, 0.9282], ["H", "8f", 0.2109, 0.2384, 0.3889], ["H", "8f", 0.2226, 0.0333, 0.9744], ["F", "8f", 0.1028, 0.4316, 0.8051]], "relaxed_in": "r²SCAN+rVV10", "starting_structure": "a measured one from the Crystallography Open Database"}, "ground_state": {"method": "r²SCAN+rVV10", "program": "our DFT code", "energy_above_hull_meV_per_atom": 282, "magnetic_order": "none"}, "notes_on_the_results": {"notes": ["The remaining notes are on the crystal's structure and ground state.", "Its volume ends 6% smaller and its cell's b ends 7% shorter than in the measured structure from which it began."]}, "run_times": {"this_property": ["Our DFT code, r²SCAN+rVV10 single point with Bader charges (54 atoms, 72 k-points): 35 s on 16 vCPUs (AMD EPYC)."]}}